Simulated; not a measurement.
{"formula": "Mn2Rh", "space_group": "Cmcm", "property": "orbital make-up of the electronic states", "method": {"name": "r²SCAN, with Löwdin's projections of the states", "program": "our DFT code", "known_error": "In our tests on 61 crystals, our DFT code and VASP agreed within 0.05 eV on a centre and 1 point on a share nine times in ten, but another choice of orbitals often changes a share by 10 to 60% of itself, and typically moves a centre by 0.1 eV, or by 0.3 for an early metal's d and 0.7 for a metal's p."}, "notes": ["Our DFT code projects the states on free atoms' orbitals, made orthogonal by Löwdin's method, and our own script averages over energy, so counts and shares are approximate.", "A shell's centre is the mean energy of the middle 80% of its filled states, over all its element's atoms, and its marks are the means around their 10% and 90% points. Its count includes its share of the bonds, so a formally empty shell has one too.", "Energies are from the Fermi level, and states are counted down to −12 eV. A shell may have gaps between its marks, so its centre is a mean and needn't be a level. Weight in a distant band can pull a mark far out, and the centre too.", "Densities of states are of both spins, and are converged to about 5%, except beside narrow peaks and in dips. Those at the Fermi level are averaged over about 0.1 eV, so beside a steep edge they take in its tail.", "The rest of the states lies in shells that aren't named, such as most elements' outer s, or in no orbital, as between the atoms. Most metals' empty p shells aren't projected on, so their neighbours' counts and shares take in part of that weight.", "The remaining notes are on the crystal's structure and ground state.", "r²SCAN can give a metal moments that are too large, or that the real one lacks, and can choose the wrong order.", "r²SCAN's large moments on Mn made several metals' volumes over 5% too large in our tests."], "values": {"filled_shells": {"Mn 3d": {"electrons_per_atom": 5.5, "centre_eV": -3.24, "lower_mark_eV": -4.7, "upper_mark_eV": -1.3}, "Rh 4d": {"electrons_per_atom": 8.5, "centre_eV": -2.67, "lower_mark_eV": -4.7, "upper_mark_eV": -0.9}}, "states_at_the_fermi_level_per_eV_per_atom": 0.45, "mean_states_per_eV_per_atom_in_ranges_from_the_fermi_level": {"−1.5 to 0 eV": 0.89, "−0.3 to 0 eV": 0.48, "0 to 0.3 eV": 0.37, "0 to 1.5 eV": 0.77}, "shares_at_the_fermi_level_percent": {"Mn 3d": 44, "Rh 4d": 30, "the rest": 26}, "states_at_the_fermi_level_per_eV_per_atom_of_its_element": {"Mn 3d": 0.3, "Rh 4d": 0.41}}, "structure": {"cell": {"a": 3.753, "b": 11.73, "c": 3.8}, "sites": [["Mn", "4c", 0, 0.0772, 0.25], ["Mn", "4c", 0, 0.7536, 0.25], ["Rh", "4c", 0, 0.413, 0.25]], "relaxed_in": "r²SCAN", "starting_structure": "a calculated one from the Alexandria database"}, "ground_state": {"method": "r²SCAN", "program": "our DFT code", "energy_above_hull_meV_per_atom": 0, "magnetic_order": "antiferromagnetic"}, "notes_on_the_results": {"notes": ["Within 1.5 eV of the Fermi level the density of states, per eV and atom and averaged over about 0.1 eV, is highest (1.47) at the lower end of that range. Within 1.5 eV of the Fermi level it is lowest (0.31) at +0.25 eV."]}, "run_times": {"this_property": ["Our DFT code, r²SCAN single point with density of states (6 atoms, 900 k-points, 5,508-point k-mesh for the density of states, spin-polarised): 90 s on 16 vCPUs (AMD EPYC)."]}}